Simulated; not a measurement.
{"formula": "WF5", "space_group": "C2/c", "property": "infrared spectrum", "method": {"name": "r²SCAN+U+rVV10 (U = 3 eV on W), from the harmonic vibrations at Γ and the Born charges, with those charges from Berry phases, and with the electronic permittivity in HSE06", "program": "dft", "known_error": "In our tests of r²SCAN on 200 measured infrared and Raman lines of 41 crystals, half of the frequencies were within 1.6% and nine in ten within 7%, soft ones worst, but no intensity was compared with a measurement; none of those tests was on a magnet."}, "notes": ["In our tests HSE06's electronic permittivity was 5% below the measured one in MnO, and 7 to 25% below PBEsol+U's in four oxides.", "By symmetry, the optical modes are 7Ag + 8Bg, seen in Raman spectra alone; and 9Au + 9Bu, seen in infrared spectra alone.", "Only a few kinds of bond are examined in naming a mode's motion, so it may also stretch others.", "The lines are at their harmonic, transverse frequencies. Stability away from Γ wasn't calculated. Intensities are areas, averaged over directions and for a mole of the formula as it's written. A relative one has the largest as 100, and is null where symmetry forbids the line. Brackets give the direction of the field that is absorbed. Only the main shares of the kinetic energy are given.", "The values leave out spin–orbit coupling.", "The remaining notes are on the crystal's structure and ground state.", "The magnetic orders were compared without spin–orbit coupling, which is strong on W, and can change which is lowest.", "r²SCAN+U+rVV10 can choose the wrong magnetic order, or give one to a crystal that really has none.", "A U can give moments to a compound with one d electron that really has none, as it does the metal SrVO₃, and VO₂, whose ions really pair."], "caution": "Some of these results are doubtful; see the notes after them.", "values": {"infrared_active_lines": 18, "strongest_line_cm-1": 659, "its_intensity_km_per_mol": 475, "total_intensity_km_per_mol": 1654, "highest_polar_longitudinal_frequency_cm-1": 752, "lines": [{"frequency_cm-1": 56, "symmetry": "Au (∥ b)", "relative_intensity": 0, "raman_active": false, "kinetic_energy": "W 65%, F 35%"}, {"frequency_cm-1": 74, "symmetry": "Bg", "relative_intensity": null, "raman_active": true, "kinetic_energy": "F 100%"}, {"frequency_cm-1": 76, "symmetry": "Bu (⊥ b)", "relative_intensity": 0, "raman_active": false, "kinetic_energy": "W 79%, F 21%"}, {"frequency_cm-1": 110, "symmetry": "Ag", "relative_intensity": null, "raman_active": true, "kinetic_energy": "F 100%"}, {"frequency_cm-1": 114, "symmetry": "Au (∥ b)", "relative_intensity": 0, "raman_active": false, "kinetic_energy": "F 96%"}, {"frequency_cm-1": 117, "symmetry": "Bu (⊥ b)", "relative_intensity": 9, "raman_active": false, "kinetic_energy": "F 93%"}, {"frequency_cm-1": 127, "symmetry": "Bg", "relative_intensity": null, "raman_active": true, "kinetic_energy": "F 100%"}, {"frequency_cm-1": 140, "symmetry": "Au (∥ b)", "relative_intensity": 5, "raman_active": false, "kinetic_energy": "F 68%, W 32%"}, {"frequency_cm-1": 145, "symmetry": "Bu (⊥ b)", "relative_intensity": 2, "raman_active": false, "kinetic_energy": "F 92%"}, {"frequency_cm-1": 146, "symmetry": "Bg", "relative_intensity": null, "raman_active": true, "kinetic_energy": "F 100%"}, {"frequency_cm-1": 152, "symmetry": "Au (∥ b)", "relative_intensity": 5, "raman_active": false, "kinetic_energy": "F 74%, W 26%"}, {"frequency_cm-1": 159, "symmetry": "Bu (⊥ b)", "relative_intensity": 24, "raman_active": false, "kinetic_energy": "F 80%, W 20%"}, {"frequency_cm-1": 160, "symmetry": "Ag", "relative_intensity": null, "raman_active": true, "kinetic_energy": "F 100%"}, {"frequency_cm-1": 175, "symmetry": "Ag", "relative_intensity": null, "raman_active": true, "kinetic_energy": "F 100%"}, {"frequency_cm-1": 214, "symmetry": "Bu (⊥ b)", "relative_intensity": 0, "raman_active": false, "kinetic_energy": "F 96%"}, {"frequency_cm-1": 226, "symmetry": "Au (∥ b)", "relative_intensity": 1, "raman_active": false, "kinetic_energy": "F 87%"}, {"frequency_cm-1": 255, "symmetry": "Bu (⊥ b)", "relative_intensity": 9, "raman_active": false, "kinetic_energy": "F 85%"}, {"frequency_cm-1": 261, "symmetry": "Au (∥ b)", "relative_intensity": 0, "raman_active": false, "kinetic_energy": "F 58%, W 42%"}, {"frequency_cm-1": 264, "symmetry": "Bg", "relative_intensity": null, "raman_active": true, "kinetic_energy": "F 100%"}, {"frequency_cm-1": 302, "symmetry": "Ag", "relative_intensity": null, "raman_active": true, "kinetic_energy": "F 100%"}, {"frequency_cm-1": 306, "symmetry": "Bg", "relative_intensity": null, "raman_active": true, "kinetic_energy": "F 100%"}, {"frequency_cm-1": 319, "symmetry": "Ag", "relative_intensity": null, "raman_active": true, "kinetic_energy": "F 100%"}, {"frequency_cm-1": 399, "symmetry": "Au (∥ b)", "relative_intensity": 6, "raman_active": false, "kinetic_energy": "F 81%, W 19%"}, {"frequency_cm-1": 442, "symmetry": "Ag", "relative_intensity": null, "raman_active": true, "kinetic_energy": "F 100%", "motion": "stretches W–F"}, {"frequency_cm-1": 460, "symmetry": "Bu (⊥ b)", "relative_intensity": 89, "raman_active": false, "kinetic_energy": "F 95%", "motion": "stretches W–F"}, {"frequency_cm-1": 491, "symmetry": "Bg", "relative_intensity": null, "raman_active": true, "kinetic_energy": "F 100%", "motion": "stretches W–F"}, {"frequency_cm-1": 575, "symmetry": "Bg", "relative_intensity": null, "raman_active": true, "kinetic_energy": "F 100%", "motion": "stretches W–F"}, {"frequency_cm-1": 632, "symmetry": "Bu (⊥ b)", "relative_intensity": 21, "raman_active": false, "kinetic_energy": "F 86%", "motion": "stretches W–F"}, {"frequency_cm-1": 644, "symmetry": "Au (∥ b)", "relative_intensity": 68, "raman_active": false, "kinetic_energy": "F 84%, W 16%", "motion": "stretches W–F"}, {"frequency_cm-1": 659, "symmetry": "Bu (⊥ b)", "relative_intensity": 100, "raman_active": false, "kinetic_energy": "F 84%, W 16%", "motion": "stretches W–F"}, {"frequency_cm-1": 690, "symmetry": "Au (∥ b)", "relative_intensity": 5, "raman_active": false, "kinetic_energy": "F 83%, W 17%", "motion": "stretches W–F"}, {"frequency_cm-1": 730, "symmetry": "Bg", "relative_intensity": null, "raman_active": true, "kinetic_energy": "F 100%", "motion": "stretches W–F"}, {"frequency_cm-1": 730, "symmetry": "Ag", "relative_intensity": null, "raman_active": true, "kinetic_energy": "F 100%", "motion": "stretches W–F"}]}, "structure": {"cell": {"a": 9.582, "b": 4.77, "c": 7.531, "beta": 113.71}, "sites": [["W", "4a", 0, 0, 0], ["F", "4e", 0, 0.1538, 0.25], ["F", "8f", 0.0956, 0.3183, 0.9558], ["F", "8f", 0.1934, 0.1394, 0.6391]], "relaxed_in": "r²SCAN+U+rVV10 (U = 3 eV on W)", "starting_structure": "a calculated one from the Materials Project"}, "ground_state": {"method": "r²SCAN+U+rVV10", "program": "dft", "energy_above_hull_meV_per_atom": 56, "magnetic_order": "ferromagnetic", "kind_of_order_is_decided_in_this_method": false}, "notes_on_the_results": {"notes": ["The second strongest line, at 460 cm⁻¹, is 89% as strong as the strongest, so a small error could make them change places.", "The Born charges, as means over directions and each element's atoms, are 5.11 for W and −1.02 for F. A line's dipole needn't follow from the mean Born charges, since their principal values run from −2.79 to −0.45 for F.", "The remaining notes are on the crystal's structure and ground state.", "The crystal's relaxation moved far from the starting structure.", "Another structure of this formula, one built by analogy with a form of MoF₅, in space group C2/m, lies 53 meV per atom below the crystal.", "The magnetic order is undecided, since the lowest states are too close to rank with confidence.", "The gap depends on the order: in r²SCAN+U+rVV10 and on the same k-points, another state, with opposed spins and no net moment, has a gap that is 0.06 eV wider.", "The gap in r²SCAN+U+rVV10 may be too narrow, but a U on Mo or W can also open a gap in a crystal that is really a metal."]}, "run_times": {"this_property": ["r²SCAN+U+rVV10 finite-difference Γ-point phonons with their ground state (12 atoms, 100 k-points, spin-polarised): 3.6 min on 16 vCPUs (Intel Xeon).", "r²SCAN+U+rVV10 single point with Berry-phase polarisation, 19 runs (12 atoms, 6×6×6 k-mesh, spin-polarised): 11 to 51 s each on 16 vCPUs, summing to 9.6 min.", "HSE06 single point (12 atoms, 30 k-points, spin-polarised): 63 s on 16 vCPUs (Intel Xeon).", "HSE06 DFPT permittivity and Born charges with their ground state (12 atoms, 30 k-points, further k-points of its own for the field's response, spin-polarised): 12 min on 16 vCPUs (Intel Xeon).", "Together these used 7.0 vCPU-hours."]}}